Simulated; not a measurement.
{"formula": "Y2TeO6", "space_group": "P321", "property": "refractive index and optical absorption", "method": {"name": "r²SCAN by independent particles, moved to HSE06's gap, without excitons, local fields, phonons or spin–orbit coupling", "program": "dft", "known_error": "In our tests on 54 crystals with direct gaps over 1.2 eV, it missed the refractive index measured below the gap by 3% on average, while Abbe numbers were about a quarter too high, and absorption near the edge was often only half the measured."}, "notes": ["If p, d or f levels of Te form a band edge, spin–orbit coupling mixes them, which can brighten a weak or forbidden transition, though not one that parity forbids.", "The remaining notes are on the crystal's structure and ground state.", "The gap in r²SCAN is typically 20 to 30% too narrow, by our tests."], "values": {"refractive_index_at_long_wavelengths": 1.85, "electronic_permittivity": 3.44, "refractive_index_at_589_nm": 1.88, "refractive_index_at_589_nm_by_polarisation": {"across c": 1.88, "along c": 1.87}, "birefringence_at_long_wavelengths": 0.01, "birefringence_at_589_nm": 0.011, "abbe_number": 49, "onset_of_direct_absorption_at_1_per_μm_eV": 5.6, "onset_above_band_gap_eV": 0.4, "onset_of_direct_absorption_at_10_per_μm_eV": 6.07, "direct_absorption_at_589_nm_per_μm": 0, "efficiency_of_an_ideal_solar_cell_0.5_μm_thick_by_direct_absorption_percent": 0.0}, "structure": {"cell": {"a": 9.063, "c": 5.189}, "sites": [["Y", "3e", 0.3822, 0, 0], ["Y", "3f", 0.719, 0, 0.5], ["Te", "1a", 0, 0, 0], ["Te", "2d", "1/3", "2/3", 0.5034], ["O", "6g", 0.0767, 0.1991, 0.2109], ["O", "6g", 0.1336, 0.5892, 0.2909], ["O", "6g", 0.2269, 0.4651, 0.7172]], "relaxed_in": "r²SCAN", "starting_structure": "a calculated one from the Alexandria database"}, "ground_state": {"method": "r²SCAN", "program": "dft", "energy_above_hull_meV_per_atom": 12, "magnetic_order": "none"}, "notes_on_the_results": {"notes": ["Every transition is moved up by 1.14 eV, which makes the least direct gap 5.32 eV, as in HSE06. The band gap in HSE06 is 5.20 eV, and without phonons nothing is absorbed between the two.", "The transition across r²SCAN's least direct gap, at Γ, is weak: its Kane energy 2|p|²/m is 0.05 eV, as a mean over polarisations (0.07 across c and 0.00 along c). That is summed over the 2 transitions within about 0.03 eV of the lowest. The first transition at that point whose mean Kane energy is 1 eV or more lies 0.63 eV higher.", "The polarisations' onsets lie close together: their spread, from where one reaches 1 per μm to where all do, is 0.05 eV.", "Up to 12 eV, the mean ε₂, smoothed by 0.1 eV, has peaks of 1.7 at 6.9 eV and 7.4 at 10.6 eV.", "The onsets share the error of HSE06's gap. In our tests on crystals other than halides to which it gave 4 to 6 eV, HSE06 missed 14 measured band gaps by 0.4 eV on average, nearly always too narrow, and 28 edges of absorption by as much, either way.", "The remaining notes are on the crystal's structure and ground state.", "The crystal lies 12 meV per atom above another structure of this formula, a measured one (COD 2213598) in space group P2_12_12_1."]}, "run_times": {"this_property": ["HSE06 single point with band energies (27 atoms, 16 k-points, bands at 2 k-points): 38 s on 16 vCPUs (AMD EPYC).", "r²SCAN single point with independent-particle optics (27 atoms, 45 k-points, 221 bands, k·p interpolation between the k-points): 1.7 min on 4 vCPUs (AMD EPYC).", "r²SCAN single point with independent-particle optics (27 atoms, 45 k-points, 1 k-point for the optics, 77 empty bands): 37 s on 4 vCPUs (AMD EPYC).", "Together these used 20 vCPU-minutes."]}}